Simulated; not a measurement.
{"formula": "Tl5SbSe4", "space_group": "C2/m", "property": "orbital make-up of the electronic states", "method": {"name": "r²SCAN+rVV10, with Löwdin's projections of the states", "program": "our DFT code", "known_error": "In our tests on 61 crystals, our DFT code and VASP agreed within 0.05 eV on a centre and 1 point on a share nine times in ten, but another choice of orbitals often changes a share by 10 to 60% of itself, and typically moves a centre by 0.1 eV, or by 0.3 for an early metal's d and 0.7 for a metal's p."}, "notes": ["Our DFT code projects the states on free atoms' orbitals, made orthogonal by Löwdin's method, and our own script averages over energy, so counts and shares are approximate.", "A shell's centre is the mean energy of the middle 80% of its filled states, over all its element's atoms, and its marks are the means around their 10% and 90% points. Its count includes its share of the bonds, so a formally empty shell has one too.", "Energies are from the valence-band top, and states are counted down to −17 eV. A shell may have gaps between its marks, so its centre is a mean and needn't be a level. Weight in a distant band can pull a mark far out, and the centre too.", "The shares of the highest filled and the lowest empty state are means over any states that are degenerate with them. Those within 0.3 eV can differ, since a flatter band nearby can outweigh that state.", "The rest of the states lies in shells that aren't named, such as most elements' outer s, or in no orbital, as between the atoms.", "These states are calculated without spin–orbit coupling, which would split Sb 5p, Se 4p and Tl 6p, and could mix or swap the make-up of the band edges.", "The remaining notes are on the crystal's structure and ground state.", "The ground state's two gaps alone don't show whether spin–orbit coupling has inverted the bands.", "With spin–orbit coupling a gap in r²SCAN+rVV10 is usually too narrow, unless the bands are inverted, so it needn't be nearer the real one than the gap without."], "caution": "The crystal's structure or ground state is in some doubt; see the notes after the results.", "structure": {"cell": {"a": 18.423, "b": 4.259, "c": 8.379, "beta": 113.84}, "sites": [["Tl", "2a", 0, 0, 0], ["Tl", "4i", 0.2951, 0, 0.1849], ["Tl", "4i", 0.3484, 0, 0.7226], ["Sb", "2c", 0, 0, 0.5], ["Se", "4i", 0.1607, 0, 0.5335], ["Se", "4i", 0.4635, 0, 0.2439]], "relaxed_in": "r²SCAN+rVV10", "starting_structure": "a calculated one from the Alexandria database"}, "values": {"filled_shells": {"Tl 6s": {"electrons_per_atom": 1.7, "centre_eV": -5.24, "lower_mark_eV": -7.1, "upper_mark_eV": -1.4}, "Tl 6p": {"electrons_per_atom": 1.2, "centre_eV": null, "lower_mark_eV": null, "upper_mark_eV": -1.2}, "Sb 5s": {"electrons_per_atom": 1.9, "centre_eV": -8.2, "lower_mark_eV": -12.1, "upper_mark_eV": -0.8}, "Sb 5p": {"electrons_per_atom": 2.4, "centre_eV": null, "lower_mark_eV": null, "upper_mark_eV": -2.2}, "Se 4p": {"electrons_per_atom": 4.5, "centre_eV": -2.52, "lower_mark_eV": -6.0, "upper_mark_eV": -0.9}}, "shares_within_0.3_eV_of_the_valence_band_top_percent": {"Se 4p": 65, "Sb 5s": 13, "Tl 6s": 10, "Tl 6p": 8, "Sb 5p": 1, "the rest": 2}, "shares_within_0.3_eV_of_the_conduction_band_bottom_percent": {"Tl 6p": 74, "Se 4p": 8, "Tl 6s": 5, "Sb 5p": 2, "the rest": 11}, "shares_of_the_highest_filled_state_percent": {"Se 4p": 67, "Sb 5s": 16, "Tl 6s": 10, "Tl 6p": 5, "the rest": 2}, "shares_of_the_lowest_empty_state_percent": {"Tl 6p": 78, "Se 4p": 5, "Tl 6s": 4, "Sb 5p": 2, "the rest": 12}}, "ground_state": {"method": "r²SCAN+rVV10", "program": "our DFT code", "energy_above_hull_meV_per_atom": 34, "magnetic_order": "none"}, "notes_on_the_results": {"notes": ["Part of Tl 6p lies far down, among the s bands, which pull its lower mark down to −12.7 eV, and can pull its centre too, which comes out at −4.19 eV, so neither is given as a value.", "Part of Sb 5p lies far down, among the s bands, which pull its lower mark down to −10.6 eV, and can pull its centre too, which comes out at −4.15 eV, so neither is given as a value.", "The remaining notes are on the crystal's structure and ground state.", "In r²SCAN+rVV10, a gap as narrow as this crystal's is often half the real one, or less."]}, "run_times": {"this_property": ["Our DFT code, r²SCAN+rVV10 single point with density of states (10 atoms, 196 k-points, 1,568-point k-mesh for the density of states): 64 s on 16 vCPUs (Intel Xeon)."]}}